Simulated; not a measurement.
{"film": "amorphous Ga–Zn oxide (Ga:Zn = 1:1)", "defect": "an oxygen vacancy", "method": "Plane-wave PAW DFT in VASP 6.6.1, with the potentials In_d, Ga_d_GW, Zn, O and H, at 450 eV, in a periodic amorphous cell of about 72 metal atoms, made self-consistent at the one k-point (¼, ¼, ¼). Each run begins with a rough one in PBEsol, which in a charged cell gives a BRMIX warning, as it starts from neutral atoms. Every run is a single point at a structure that r²SCAN relaxed in our DFT code, in a cell that a learned potential had quenched. A defect's structure is a minimum from a search about one site. It needn't be the lowest there, nor its charge the stable one. The cell has one defect for about 100 O, and a uniform background cancels any charge. Its O are matched to the perfect film's by the least movement, which also names any vacant site, and a distance from the defect is from the nearest of that site and its H. r²SCAN and LAK are meta-GGAs, and HSE06 is a screened hybrid. A shift is a core electron's binding energy, as XPS sees it, less its element's mean in the perfect cell. An initial-state shift has no hole, and is that of the depth of r²SCAN's 1s level, for the metals too. A shift with the hole comes from the cost in total energy of taking an electron from one atom's O 1s, In 3d, Ga 2p or Zn 2p shell and out of the cell, while the valence electrons relax, without spin, and the atoms and the other core electrons are held. That cost less the 1s level's depth is set against its mean over eight O, or two atoms of that metal, drawn at random from the perfect cell, and the difference is added to the initial-state shift. A defect's cell is aligned with the perfect one on the levels of the half of the atoms that lie furthest from the defect. The atoms described are any hydroxyl's O, the nearest metal to any H on metal and, where electrons are trapped, the nearby metal or pair of metals whose spheres gain most s electrons in r²SCAN. Beside an H, those must also match the metals that hold the electrons in our DFT code. If that leaves no O or no metal, the most changed one is added, which is that within 4 Å whose 1s level the defect moves most, up or down. In, Ga and Zn count as bonded to O within 2.65, 2.35 and 2.5 Å, and to H within 2.45, 2.2 and 2.25, and H to O within 1.3.", "film's_making": "The film is modelled by 8 cubic, periodic and stoichiometric cells of 162 atoms, with no surface and no hydrogen of their own. A learned potential cooled each from a melt, at 10 K/ps from 1,900 to 700 K, at no pressure. r²SCAN relaxed the cells to zero pressure, though a cube keeps a shear stress of about 1 GPa, and aged them: it put a vacancy (neutral, and +2) or a proton at each O, or a hydride beside each metal atom, relaxed, undid that and relaxed again, and kept any form that was over 0.04 eV lower with no O–O or metal–metal bond. A wider search can still find lower ones. A sputtered or ALD film isn't made so, and its structure may differ.", "known_errors": "An initial-state shift can have the wrong sign beside a defect: in our first 450 or so defects, r²SCAN's hole added 0.4 to 1.0 eV at a hydroxyl, and took 0.3 to 1.0 eV from a metal with trapped electrons, 0.2 ± 0.1 from a hydride's metal and 0.1 ± 0.2 from an O beside a vacancy. Beside a charged defect that was alone, with no free carriers, the shifts would be roughly 0.2 eV higher for each positive charge and lower for each negative one, which can be 100% of them, and that isn't added. The few drawn atoms leave the zero of the shifts with a hole unsure by about 0.04 eV, or 8% of a shift of 0.5 eV. In five defects' cells, a cutoff of 600 eV or four k-points moved r²SCAN's shifts by at most 0.01 eV, or 2% of their mean size. Between gases, such shifts were within about 5% of those of PySCF with all electrons, though each metal had only two or three gases. No larger cell was tried, and no second code has repeated a film.", "lab_check": "Against hydroxyls' measured O 1s shifts in eight crystalline hydroxides and oxyhydroxides, r²SCAN's were 14% (0.16 eV) off on average, mostly too small, which passes our bar of 25%. LAK's and HSE06's were 12% off. In amorphous InGaZnO₄, ZnGa₂O₄ and ZnAl₂O₄, seven separations of O 1s from a metal's line, less the same in that metal's own oxide, were 92% (0.23 eV) off in r²SCAN, which misses that bar, though the sources themselves scatter by 0.1 to 0.3 eV. The shifts of metal–metal bonds in GaSe and InSe had the right sign and were 33% too small, but are too few for a test. No shift at a vacancy or a hydride was checked.", "series": "XPS shifts: oxygen vacancies in amorphous Ga–Zn oxide (Ga:Zn = 1:1)", "cell": {"name": "cell 1, site 151", "atoms_with_no_defect": "Ga36 Zn36 O90", "side_Å": 12.61, "film's_density_g/cm³": 5.17}, "charge": "+2", "metals_about_the_vacant_site_in_the_perfect_film": "Ga2Zn2", "atoms_within_4_Å_of_the_defect_or_described_below,_by_their_numbers_in_this_cell,_xyz_in_Å": "the vacant site: 0.00 0.00 0.00; Ga 15: -0.56 -1.57 -0.56; O 107: -1.74 -0.07 -0.81; O 132: 0.59 -2.02 0.80; Ga 29: -1.24 1.73 -1.00; Zn 56: 2.00 1.03 -1.10; O 145: 0.44 2.02 -1.80; O 77: -1.34 2.33 0.69; Zn 45: -1.02 1.33 2.21; Zn 59: 1.49 -0.88 2.26; O 130: 0.93 1.20 2.49; O 113: 0.31 -2.10 -2.11; O 106: 2.95 1.55 0.34; O 76: 2.53 -0.34 -2.29; O 119: -1.82 -2.82 -0.90; O 151: -0.08 -1.40 3.31; Ga 27: -3.68 -0.32 -0.47; Zn 60: 0.56 1.09 -3.58; Zn 36: 2.18 2.64 1.64; Ga 18: 2.07 -2.11 -2.63", "about_this_form": ["The film doesn't go back once this defect is undone, so its changes include a lasting rearrangement."], "atoms": [{"line": "O 1s of atom 107", "is": "the most changed O within 4 Å", "neighbours_(and_how_many_O_each_metal_has)": "Ga at 1.88 Å (4 O), Ga at 1.92 Å (4 O), Ga at 1.98 Å (4 O)", "from_the_defect_Å": 1.92, "in_the_perfect_film": "Ga at 1.81 Å (4 O), Ga at 1.85 Å (4 O), Zn at 1.98 Å (5 O)", "moved_from_there_Å": 1.15, "initial-state_shift_in_r²SCAN_eV": 1.02, "of_which_the_change_from_the_perfect_film_eV": 1.02, "shift_with_the_hole_eV": {"r²SCAN": 0.98, "LAK": 1.02, "HSE06": 1.06}}, {"line": "Zn 2p of atom 56", "is": "the most changed metal within 4 Å", "neighbours": "O at 1.80, 1.88 and 1.98 Å; nearest metal Zn at 2.71 Å", "from_the_defect_Å": 2.51, "in_the_perfect_film": "O at 1.84, 1.92, 2.03 and 2.18 Å; nearest metal Zn at 2.84 Å", "moved_from_there_Å": 0.52, "initial-state_shift_in_r²SCAN_eV": 0.65, "of_which_the_change_from_the_perfect_film_eV": 0.78, "shift_with_the_hole_eV": {"r²SCAN": 0.42, "LAK": 0.39, "HSE06": 0.46}}], "other_atoms_within_4_Å": {"columns": "the atom (and its neighbours), its distance from the defect in Å, its initial-state shift in r²SCAN, and the change in that from the perfect film, in eV", "rows": ["Ga 15 (4 O) 1.76 0.27 0.47", "O 132 (Ga2Zn) 2.25 0.36 0.35", "Ga 29 (4 O) 2.36 0.48 0.41", "O 145 (GaZn3) 2.74 1.20 0.40", "O 77 (GaZn2) 2.77 -0.04 0.10", "Zn 45 (3 O, was 4 O) 2.77 0.73 0.38", "Zn 59 (4 O) 2.84 0.07 -0.15", "O 130 (GaZn3) 2.91 0.33 0.13", "O 113 (Ga3) 2.99 -0.26 0.18", "O 106 (Zn3) 3.35 -0.74 0.34", "O 76 (GaZn2) 3.43 -0.17 0.25", "O 119 (Ga2Zn) 3.48 -0.54 -0.14", "O 151 (GaZn2) 3.59 -0.54 -0.38", "Ga 27 (4 O) 3.72 0.35 0.45", "Zn 60 (4 O) 3.79 0.18 0.13", "Zn 36 (4 O) 3.80 -0.22 0.11", "Ga 18 (4 O) 3.96 -0.19 0.13"]}, "initial-state_shifts_in_r²SCAN_of_the_cell's_89_O": {"mean_change_from_the_perfect_film_of_the_10_within_4_Å_eV": 0.22, "greatest_eV": {"here": 1.2, "at_the_same_sites_in_the_perfect_film": 0.8}, "number_over_+0.8_eV": {"here": 3, "at_the_same_sites_in_the_perfect_film": 1}}, "rough_addition_to_the_shifts_beside_the_defect_if_it_were_alone,_with_no_background_or_free_carriers,_as_a_point_charge_in_the_film's_calculated_static_permittivity_eV": 0.49, "mean_seconds_for_one_hole_on_16_vCPUs,_with_the_last_two_starting_from_r²SCAN's_orbitals": {"the start in PBEsol": 246, "r²SCAN": 286, "LAK": 276, "HSE06": 2442}, "run_times": ["r²SCAN ground state, with core levels and field gradients, in VASP, 2 runs (161 to 162 atoms): 347 to 800 s each on 16 vCPUs (AMD EPYC).", "single points with a core hole in r²SCAN, then LAK, then HSE06, in VASP, 2 runs (161 atoms): 3,193 to 3,310 s each on 16 vCPUs (AMD EPYC).", "LAK ground state, with core levels and field gradients, in VASP (161 atoms): 562 s on 16 vCPUs (Intel Xeon).", "HSE06 ground state, with core levels and field gradients, in VASP (161 atoms): 2,348 s on 16 vCPUs (Intel Xeon)."]}